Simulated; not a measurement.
{"material": "amorphous Ba₀.₇Sr₀.₃O₁ on GaN", "family": "amorphous insulators on GaN and silicon carbide", "design": {"channel": "GaN", "host": "Ba", "guest": "Sr", "share": 0.3, "nitrogen": 0}, "what": "one periodic stack of amorphous Ba₀.₇Sr₀.₃O₁ and GaN(0001), with two interfaces", "formula": "Ba35Ga120Sr15H18N120O59", "method": "Quenched from the melt with the learned potential PET-MAD, and partly relaxed in r²SCAN with the channel's inner planes held. The barriers use this stack's line-up, HSE06 edges for the channel, and dielectric-dependent PBE0 edges for the vibrating glass. The channel is two mirrored halves, whose backs are capped with hydrogen and face each other across a gap.", "check_against_measurements": {"summary": "Barriers for holes were compared with 18 photoemission values from three groups, mostly of simple oxides on GaN. A change of insulator within one group's values was 0.63 eV off, against 1.03 eV for predicting no change, but among the metal oxides alone it was hardly better than predicting no change. Barriers for electrons failed the same check (1.6 eV off, no better than no change), and oxynitrides, the interface's own dipole and the other properties are unchecked.", "properties": {"barrier for holes": {"bar": "missed, with an error in a change of 0.63 eV, where 0.5 was allowed and predicting no change gives 1.03", "least_change_taken_as_resolved": "0.65 eV"}}, "failed": {"barrier for electrons": "an error in a change of 1.63 eV, against a bar of 0.50 and 1.60 for predicting no change"}}, "known_limit": "Against 12 measured cases on GaN and SiC, ten of this method's conduction edges were within about 0.8 eV, as often high as low. MgO's was about 3 eV too low, and that of an oxide of Al and Ti 1.5 eV too high. So a change in the barrier for electrons between insulators was no better than predicting none.", "caveats": ["By our own rule, a cell is partly crystallised if its cations' strongest Bragg peak is over half a perfect crystal's. Glassy ones have 0.15 to 0.4 of it, and some lie between.", "The hybrid's gaps of these glasses can miss those of real films by about 2 eV either way. Silica's is 9.9 eV against a measured 8.9 (Afanas'ev and Stesmans, 2000), and MgO's barriers on GaN are 2.3 eV for holes and 0.1 for electrons, against a measured 1.2 and 2.8 (Supardan and colleagues, 2019)."], "quench_ps": 13.8, "partly_crystallised": false, "strongest_bragg_peak_of_the_cations": 0.242, "barriers_ev": {"electrons": 1.349, "holes": -0.876}, "r2scan_gap_at_one_k_point_ev": 0.367, "largest_force_left_ev_angstrom": 0.074, "structure_from_learned_potential": {"lattice_angstrom": [[9.567, 5.524, 0.0], [-9.567, 5.524, 0.0], [0.0, 0.0, 56.823]], "sites_fractional": [["Ga", 0.9936, 0.4979, 0.485], ["Ga", 0.1605, 0.8322, 0.4875], ["Ga", 0.9973, 0.0021, 0.497], ["Ga", 0.1582, 0.3304, 0.4958], ["Ga", 0.3315, 0.6618, 0.4971], ["Ga", 0.3329, 0.1687, 0.4973], ["Ga", 0.5095, 0.5043, 0.4977], ["Ga", 0.6688, 0.8448, 0.4973], ["Ga", 0.4939, 0.9922, 0.4863], ["Ga", 0.6806, 0.3278, 0.4924], ["Ga", 0.8387, 0.6621, 0.4943], ["Ga", 0.8271, 0.1833, 0.4924], ["N", 0.1656, 0.6664, 0.4824], ["N", 0.3292, 0.9994, 0.4827], ["N", 0.1666, 0.1666, 0.4842], ["N", 0.3344, 0.497, 0.4849], ["N", 0.4949, 0.8253, 0.4829], ["N", 0.5077, 0.3328, 0.4851], ["N", 0.673, 0.6753, 0.4848], ["N", 0.8341, 0.0126, 0.4842], ["N", 0.6552, 0.1565, 0.479], ["N", 0.8286, 0.4978, 0.4794], ["N", 0.997, 0.8361, 0.4821], ["N", 0.0002, 0.335, 0.4803], ["Ga", 0.1695, 0.6674, 0.4467], ["Ga", 0.333, 0.0027, 0.4468], ["Ga", 0.1661, 0.1662, 0.4494], ["Ga", 0.3338, 0.4986, 0.4497], ["Ga", 0.5004, 0.8294, 0.4478], ["Ga", 0.5005, 0.3339, 0.4495], ["Ga", 0.6665, 0.6675, 0.4496], ["Ga", 0.8333, 0.0008, 0.4493], ["Ga", 0.6673, 0.1672, 0.4456], ["Ga", 0.8304, 0.5003, 0.4459], ["Ga", 0.9967, 0.834, 0.4475], ["Ga", 0.0009, 0.3307, 0.4464], ["N", 0.0, 0.5, 0.4368], ["N", 0.1667, 0.8333, 0.4368], ["N", 0.0, 0.0, 0.4368], ["N", 0.1667, 0.3333, 0.4368], ["N", 0.3333, 0.6667, 0.4368], ["N", 0.3333, 0.1667, 0.4368], ["N", 0.5, 0.5, 0.4368], ["N", 0.6667, 0.8333, 0.4368], ["N", 0.5, 0.0, 0.4368], ["N", 0.6667, 0.3333, 0.4368], ["N", 0.8333, 0.6667, 0.4368], ["N", 0.8333, 0.1667, 0.4368], ["Ga", 0.0, 0.5, 0.4024], ["Ga", 0.1667, 0.8333, 0.4024], ["Ga", 0.0, 0.0, 0.4024], ["Ga", 0.1667, 0.3333, 0.4024], ["Ga", 0.3333, 0.6667, 0.4024], ["Ga", 0.3333, 0.1667, 0.4024], ["Ga", 0.5, 0.5, 0.4024], ["Ga", 0.6667, 0.8333, 0.4024], ["Ga", 0.5, 0.0, 0.4024], ["Ga", 0.6667, 0.3333, 0.4024], ["Ga", 0.8333, 0.6667, 0.4024], ["Ga", 0.8333, 0.1667, 0.4024], ["N", 0.1667, 0.6667, 0.3911], ["N", 0.3333, 1.0, 0.3911], ["N", 0.1667, 0.1667, 0.3911], ["N", 0.3333, 0.5, 0.3911], ["N", 0.5, 0.8333, 0.3911], ["N", 0.5, 0.3333, 0.3911], ["N", 0.6667, 0.6667, 0.3911], ["N", 0.8333, 1.0, 0.3911], ["N", 0.6667, 0.1667, 0.3911], ["N", 0.8333, 0.5, 0.3911], ["N", 0.0, 0.8333, 0.3911], ["N", 1.0, 0.3333, 0.3911], ["Ga", 0.1667, 0.6667, 0.3567], ["Ga", 0.3333, 1.0, 0.3567], ["Ga", 0.1667, 0.1667, 0.3567], ["Ga", 0.3333, 0.5, 0.3567], ["Ga", 0.5, 0.8333, 0.3567], ["Ga", 0.5, 0.3333, 0.3567], ["Ga", 0.6667, 0.6667, 0.3567], ["Ga", 0.8333, 1.0, 0.3567], ["Ga", 0.6667, 0.1667, 0.3567], ["Ga", 0.8333, 0.5, 0.3567], ["Ga", 0.0, 0.8333, 0.3567], ["Ga", 1.0, 0.3333, 0.3567], ["N", 0.0, 0.5, 0.3454], ["N", 0.1667, 0.8333, 0.3454], ["N", 0.0, 0.0, 0.3454], ["N", 0.1667, 0.3333, 0.3454], ["N", 0.3333, 0.6667, 0.3454], ["N", 0.3333, 0.1667, 0.3454], ["N", 0.5, 0.5, 0.3454], ["N", 0.6667, 0.8333, 0.3454], ["N", 0.5, 0.0, 0.3454], ["N", 0.6667, 0.3333, 0.3454], ["N", 0.8333, 0.6667, 0.3454], ["N", 0.8333, 0.1667, 0.3454], ["Ga", 0.0, 0.5, 0.3109], ["Ga", 0.1667, 0.8333, 0.3109], ["Ga", 0.0, 0.0, 0.3109], ["Ga", 0.1667, 0.3333, 0.3109], ["Ga", 0.3333, 0.6667, 0.3109], ["Ga", 0.3333, 0.1667, 0.3109], ["Ga", 0.5, 0.5, 0.3109], ["Ga", 0.6667, 0.8333, 0.3109], ["Ga", 0.5, 0.0, 0.3109], ["Ga", 0.6667, 0.3333, 0.3109], ["Ga", 0.8333, 0.6667, 0.3109], ["Ga", 0.8333, 0.1667, 0.3109], ["N", 0.1667, 0.6667, 0.2997], ["N", 0.3333, 1.0, 0.2997], ["N", 0.1667, 0.1667, 0.2997], ["N", 0.3333, 0.5, 0.2997], ["N", 0.5, 0.8333, 0.2997], ["N", 0.5, 0.3333, 0.2997], ["N", 0.6667, 0.6667, 0.2997], ["N", 0.8333, 1.0, 0.2997], ["N", 0.6667, 0.1667, 0.2997], ["N", 0.8333, 0.5, 0.2997], ["N", 0.0, 0.8333, 0.2997], ["N", 1.0, 0.3333, 0.2997], ["H", 0.3333, 1.0, 0.2817], ["H", 0.1667, 0.1667, 0.2817], ["H", 0.3333, 0.5, 0.2817], ["H", 0.5, 0.8333, 0.2817], ["H", 0.6667, 0.6667, 0.2817], ["H", 0.6667, 0.1667, 0.2817], ["H", 0.8333, 0.5, 0.2817], ["H", 0.0, 0.8333, 0.2817], ["H", 1.0, 0.3333, 0.2817], ["Ga", 0.9984, 0.503, 0.9968], ["Ga", 0.1781, 0.834, 0.9965], ["Ga", 0.0062, 0.9961, 0.0068], ["Ga", 0.1631, 0.3275, 0.9981], ["Ga", 0.3379, 0.659, 0.9992], ["Ga", 0.3397, 0.1707, 0.0063], ["Ga", 0.5032, 0.5029, 0.9984], ["Ga", 0.6722, 0.8542, 0.0014], ["Ga", 0.504, 0.9998, 0.0066], ["Ga", 0.6673, 0.3261, 0.9982], ["Ga", 0.8338, 0.6789, 0.9968], ["Ga", 0.8188, 0.1466, 0.0003], ["N", 0.1705, 0.6652, 0.0097], ["N", 0.3363, 0.0013, 0.0118], ["N", 0.1705, 0.1658, 0.0121], ["N", 0.3305, 0.4892, 0.0111], ["N", 0.4974, 0.8311, 0.0128], ["N", 0.5065, 0.3357, 0.0114], ["N", 0.6674, 0.6786, 0.01], ["N", 0.8453, 0.0017, 0.014], ["N", 0.6686, 0.166, 0.0133], ["N", 0.8299, 0.5044, 0.0088], ["N", 0.0096, 0.8307, 0.0106], ["N", 0.9905, 0.3259, 0.0086], ["Ga", 0.167, 0.6657, 0.0445], ["Ga", 0.3316, 0.998, 0.047], ["Ga", 0.1671, 0.1688, 0.0472], ["Ga", 0.3333, 0.4986, 0.0452], ["Ga", 0.4989, 0.8305, 0.047], ["Ga", 0.5036, 0.3365, 0.0461], ["Ga", 0.6672, 0.6679, 0.0448], ["Ga", 0.8333, 0.0003, 0.0477], ["Ga", 0.6686, 0.1689, 0.0471], ["Ga", 0.8336, 0.5011, 0.0441], ["Ga", 0.0006, 0.8295, 0.0458], ["Ga", 0.9988, 0.3334, 0.0443], ["N", 0.0, 0.5, 0.057], ["N", 0.1667, 0.8333, 0.057], ["N", 0.0, 0.0, 0.057], ["N", 0.1667, 0.3333, 0.057], ["N", 0.3333, 0.6667, 0.057], ["N", 0.3333, 0.1667, 0.057], ["N", 0.5, 0.5, 0.057], ["N", 0.6667, 0.8333, 0.057], ["N", 0.5, 0.0, 0.057], ["N", 0.6667, 0.3333, 0.057], ["N", 0.8333, 0.6667, 0.057], ["N", 0.8333, 0.1667, 0.057], ["Ga", 0.0, 0.5, 0.0914], ["Ga", 0.1667, 0.8333, 0.0914], ["Ga", 0.0, 0.0, 0.0914], ["Ga", 0.1667, 0.3333, 0.0914], ["Ga", 0.3333, 0.6667, 0.0914], ["Ga", 0.3333, 0.1667, 0.0914], ["Ga", 0.5, 0.5, 0.0914], ["Ga", 0.6667, 0.8333, 0.0914], ["Ga", 0.5, 0.0, 0.0914], ["Ga", 0.6667, 0.3333, 0.0914], ["Ga", 0.8333, 0.6667, 0.0914], ["Ga", 0.8333, 0.1667, 0.0914], ["N", 0.1667, 0.6667, 0.1027], ["N", 0.3333, 1.0, 0.1027], ["N", 0.1667, 0.1667, 0.1027], ["N", 0.3333, 0.5, 0.1027], ["N", 0.5, 0.8333, 0.1027], ["N", 0.5, 0.3333, 0.1027], ["N", 0.6667, 0.6667, 0.1027], ["N", 0.8333, 1.0, 0.1027], ["N", 0.6667, 0.1667, 0.1027], ["N", 0.8333, 0.5, 0.1027], ["N", 0.0, 0.8333, 0.1027], ["N", 1.0, 0.3333, 0.1027], ["Ga", 0.1667, 0.6667, 0.1371], ["Ga", 0.3333, 1.0, 0.1371], ["Ga", 0.1667, 0.1667, 0.1371], ["Ga", 0.3333, 0.5, 0.1371], ["Ga", 0.5, 0.8333, 0.1371], ["Ga", 0.5, 0.3333, 0.1371], ["Ga", 0.6667, 0.6667, 0.1371], ["Ga", 0.8333, 1.0, 0.1371], ["Ga", 0.6667, 0.1667, 0.1371], ["Ga", 0.8333, 0.5, 0.1371], ["Ga", 0.0, 0.8333, 0.1371], ["Ga", 1.0, 0.3333, 0.1371], ["N", 0.0, 0.5, 0.1484], ["N", 0.1667, 0.8333, 0.1484], ["N", 0.0, 0.0, 0.1484], ["N", 0.1667, 0.3333, 0.1484], ["N", 0.3333, 0.6667, 0.1484], ["N", 0.3333, 0.1667, 0.1484], ["N", 0.5, 0.5, 0.1484], ["N", 0.6667, 0.8333, 0.1484], ["N", 0.5, 0.0, 0.1484], ["N", 0.6667, 0.3333, 0.1484], ["N", 0.8333, 0.6667, 0.1484], ["N", 0.8333, 0.1667, 0.1484], ["Ga", 0.0, 0.5, 0.1828], ["Ga", 0.1667, 0.8333, 0.1828], ["Ga", 0.0, 0.0, 0.1828], ["Ga", 0.1667, 0.3333, 0.1828], ["Ga", 0.3333, 0.6667, 0.1828], ["Ga", 0.3333, 0.1667, 0.1828], ["Ga", 0.5, 0.5, 0.1828], ["Ga", 0.6667, 0.8333, 0.1828], ["Ga", 0.5, 0.0, 0.1828], ["Ga", 0.6667, 0.3333, 0.1828], ["Ga", 0.8333, 0.6667, 0.1828], ["Ga", 0.8333, 0.1667, 0.1828], ["N", 0.1667, 0.6667, 0.1941], ["N", 0.3333, 1.0, 0.1941], ["N", 0.1667, 0.1667, 0.1941], ["N", 0.3333, 0.5, 0.1941], ["N", 0.5, 0.8333, 0.1941], ["N", 0.5, 0.3333, 0.1941], ["N", 0.6667, 0.6667, 0.1941], ["N", 0.8333, 1.0, 0.1941], ["N", 0.6667, 0.1667, 0.1941], ["N", 0.8333, 0.5, 0.1941], ["N", 0.0, 0.8333, 0.1941], ["N", 1.0, 0.3333, 0.1941], ["H", 0.3333, 1.0, 0.212], ["H", 0.1667, 0.1667, 0.212], ["H", 0.3333, 0.5, 0.212], ["H", 0.5, 0.8333, 0.212], ["H", 0.6667, 0.6667, 0.212], ["H", 0.6667, 0.1667, 0.212], ["H", 0.8333, 0.5, 0.212], ["H", 0.0, 0.8333, 0.212], ["H", 1.0, 0.3333, 0.212], ["O", 0.9068, 0.4931, 0.6375], ["O", 0.9949, 0.7067, 0.8231], ["Ba", 0.7265, 0.8103, 0.7268], ["Ba", 0.8625, 0.1161, 0.5474], ["O", 0.0045, 0.1179, 0.5831], ["Ba", 0.2113, 0.8667, 0.6542], ["O", 0.0021, 0.5124, 0.9648], ["Ba", 0.257, 0.7329, 0.8158], ["O", 0.3202, 0.1064, 0.7285], ["O", 0.6328, 0.9127, 0.8664], ["Sr", 0.0817, 0.4801, 0.6598], ["Ba", 0.9145, 0.2983, 0.6043], ["O", 0.9169, 0.7884, 0.7595], ["O", 0.3036, 0.6985, 0.643], ["O", 0.236, 0.4824, 0.8108], ["O", 0.5197, 0.49, 0.7517], ["Sr", 0.72, 0.277, 0.659], ["O", 0.3357, 0.1494, 0.5288], ["O", 0.4609, 0.0612, 0.6521], ["Ba", 0.3466, 0.4034, 0.9374], ["O", 0.2432, 0.8169, 0.6945], ["O", 0.1573, 0.4488, 0.9214], ["O", 0.7065, 0.9972, 0.9766], ["O", 0.9784, 0.0464, 0.8228], ["O", 0.2284, 0.874, 0.9659], ["Ba", 0.0974, 0.8728, 0.7228], ["O", 0.6628, 0.6057, 0.8602], ["Ba", 0.479, 0.143, 0.6034], ["Ba", 0.775, 0.4919, 0.8322], ["Ba", 0.1115, 0.1043, 0.8633], ["O", 0.5375, 0.4901, 0.9678], ["O", 0.6084, 0.5604, 0.9175], ["O", 0.3, 0.6662, 0.528], ["Ba", 0.96, 0.2948, 0.9455], ["Sr", 0.4358, 0.8983, 0.8902], ["Sr", 0.0087, 0.2797, 0.8207], ["O", 0.0529, 0.2894, 0.8621], ["Ba", 0.1742, 0.1633, 0.6163], ["Ba", 0.7853, 0.2396, 0.7213], ["Sr", 0.2352, 0.6798, 0.9424], ["O", 0.9176, 0.7783, 0.5771], ["Sr", 0.1439, 0.0102, 0.5598], ["Ba", 0.8144, 0.8818, 0.6052], ["O", 0.9121, 0.8761, 0.6975], ["Ba", 0.7848, 0.1812, 0.8714], ["Ba", 0.8968, 0.0689, 0.6659], ["O", 0.2756, 0.8313, 0.8561], ["O", 0.6303, 0.9776, 0.7111], ["Ba", 0.3245, 0.5633, 0.6108], ["Sr", 0.4401, 0.5811, 0.7835], ["Ba", 0.449, 0.0831, 0.8407], ["Ba", 0.4139, 0.214, 0.7661], ["Ba", 0.474, 0.3838, 0.71], ["Sr", 0.6165, 0.3983, 0.8873], ["Ba", 0.0546, 0.7094, 0.602], ["Ba", 0.7503, 0.4937, 0.9455], ["Ba", 0.058, 0.9092, 0.7964], ["Sr", 0.6115, 0.7333, 0.9498], ["Ba", 0.4586, 0.8652, 0.56], ["O", 0.8797, 0.6271, 0.5235], ["Ba", 0.7408, 0.5357, 0.7702], ["O", 0.0974, 0.3186, 0.5261], ["O", 0.526, 0.8097, 0.8005], ["O", 0.846, 0.7333, 0.9658], ["Sr", 0.7705, 0.7345, 0.5442], ["O", 0.8689, 0.4742, 0.8758], ["O", 0.5057, 0.8308, 0.9252], ["O", 0.1591, 0.7647, 0.9086], ["O", 0.7483, 0.221, 0.8273], ["Sr", 0.4534, 0.0456, 0.7002], ["O", 0.6565, 0.1591, 0.5729], ["Ba", 0.1202, 0.5186, 0.8823], ["O", 0.6587, 0.2651, 0.9681], ["O", 0.5854, 0.5239, 0.8068], ["Sr", 0.5499, 0.9141, 0.6294], ["O", 0.9588, 0.8984, 0.8916], ["O", 0.588, 0.6277, 0.6963], ["O", 0.2825, 0.9321, 0.5866], ["O", 0.6615, 0.2679, 0.7631], ["O", 0.1318, 0.5345, 0.5808], ["O", 0.7866, 0.2891, 0.5162], ["O", 0.6319, 0.2978, 0.698], ["Sr", 0.7, 0.7681, 0.8904], ["Sr", 0.5507, 0.0511, 0.9439], ["Ba", 0.7917, 0.7004, 0.6656], ["Ba", 0.3058, 0.415, 0.5533], ["O", 0.5414, 0.7835, 0.5926], ["O", 0.1454, 0.2788, 0.9674], ["O", 0.6628, 0.8775, 0.5286], ["O", 0.3801, 0.2792, 0.5822], ["Ba", 0.622, 0.0722, 0.7902], ["Ba", 0.0569, 0.876, 0.9329], ["Ba", 0.0469, 0.537, 0.5413], ["O", 0.3583, 0.0198, 0.8002], ["O", 0.1289, 0.3392, 0.6333], ["O", 0.5947, 0.1599, 0.9057], ["O", 0.5324, 0.5089, 0.5296], ["O", 0.6672, 0.8225, 0.6517], ["Ba", 0.5716, 0.3011, 0.5483], ["O", 0.973, 0.9661, 0.5281], ["Sr", 0.0295, 0.748, 0.8706], ["O", 0.0069, 0.9147, 0.6351], ["Ba", 0.472, 0.7564, 0.6822], ["Ba", 0.7108, 0.8336, 0.8295], ["Ba", 0.4197, 0.4673, 0.8413], ["O", 0.913, 0.2893, 0.6833], ["O", 0.3931, 0.6593, 0.9693], ["O", 0.7665, 0.1234, 0.6332], ["O", 0.4041, 0.257, 0.8607]]}, "structure_after_r2scan": {"lattice_angstrom": [[9.567, 5.524, 0.0], [-9.567, 5.524, 0.0], [0.0, 0.0, 56.823]], "sites_fractional": [["Ga", 0.9765, 0.4807, 0.491], ["Ga", 0.1585, 0.8281, 0.4888], ["Ga", 0.9999, 0.0045, 0.4968], ["Ga", 0.1629, 0.3349, 0.4961], ["Ga", 0.3284, 0.6643, 0.4972], ["Ga", 0.3328, 0.1652, 0.4969], ["Ga", 0.5084, 0.5083, 0.4973], ["Ga", 0.6681, 0.8466, 0.4971], ["Ga", 0.4932, 0.9926, 0.4879], ["Ga", 0.6804, 0.3347, 0.4916], ["Ga", 0.8385, 0.6655, 0.4941], ["Ga", 0.8333, 0.1823, 0.4913], ["N", 0.1552, 0.6571, 0.4837], ["N", 0.3278, 0.9959, 0.4821], ["N", 0.1694, 0.1695, 0.4842], ["N", 0.3359, 0.5016, 0.4846], ["N", 0.4945, 0.8271, 0.4827], ["N", 0.5058, 0.3341, 0.4849], ["N", 0.673, 0.6777, 0.4844], ["N", 0.8351, 0.011, 0.4835], ["N", 0.6568, 0.1589, 0.4806], ["N", 0.8286, 0.5027, 0.4791], ["N", 0.9989, 0.839, 0.4821], ["N", 0.0046, 0.3344, 0.4799], ["Ga", 0.166, 0.6638, 0.4483], ["Ga", 0.3323, 0.0014, 0.4472], ["Ga", 0.1664, 0.1672, 0.4497], ["Ga", 0.3337, 0.4995, 0.4499], ["Ga", 0.4999, 0.8298, 0.4482], ["Ga", 0.5003, 0.3344, 0.4496], ["Ga", 0.6671, 0.6681, 0.4497], ["Ga", 0.8338, 0.0006, 0.4491], ["Ga", 0.6667, 0.1668, 0.4465], ["Ga", 0.833, 0.5013, 0.4463], ["Ga", 0.9977, 0.8344, 0.4479], ["Ga", 0.0021, 0.3333, 0.4468], ["N", 0.0, 0.5, 0.4368], ["N", 0.1667, 0.8333, 0.4368], ["N", 0.0, 0.0, 0.4368], ["N", 0.1667, 0.3333, 0.4368], ["N", 0.3333, 0.6667, 0.4368], ["N", 0.3333, 0.1667, 0.4368], ["N", 0.5, 0.5, 0.4368], ["N", 0.6667, 0.8333, 0.4368], ["N", 0.5, 0.0, 0.4368], ["N", 0.6667, 0.3333, 0.4368], ["N", 0.8333, 0.6667, 0.4368], ["N", 0.8333, 0.1667, 0.4368], ["Ga", 0.0, 0.5, 0.4024], ["Ga", 0.1667, 0.8333, 0.4024], ["Ga", 0.0, 0.0, 0.4024], ["Ga", 0.1667, 0.3333, 0.4024], ["Ga", 0.3333, 0.6667, 0.4024], ["Ga", 0.3333, 0.1667, 0.4024], ["Ga", 0.5, 0.5, 0.4024], ["Ga", 0.6667, 0.8333, 0.4024], ["Ga", 0.5, 0.0, 0.4024], ["Ga", 0.6667, 0.3333, 0.4024], ["Ga", 0.8333, 0.6667, 0.4024], ["Ga", 0.8333, 0.1667, 0.4024], ["N", 0.1667, 0.6667, 0.3911], ["N", 0.3333, 1.0, 0.3911], ["N", 0.1667, 0.1667, 0.3911], ["N", 0.3333, 0.5, 0.3911], ["N", 0.5, 0.8333, 0.3911], ["N", 0.5, 0.3333, 0.3911], ["N", 0.6667, 0.6667, 0.3911], ["N", 0.8333, 1.0, 0.3911], ["N", 0.6667, 0.1667, 0.3911], ["N", 0.8333, 0.5, 0.3911], ["N", 0.0, 0.8333, 0.3911], ["N", 1.0, 0.3333, 0.3911], ["Ga", 0.1667, 0.6667, 0.3567], ["Ga", 0.3333, 1.0, 0.3567], ["Ga", 0.1667, 0.1667, 0.3567], ["Ga", 0.3333, 0.5, 0.3567], ["Ga", 0.5, 0.8333, 0.3567], ["Ga", 0.5, 0.3333, 0.3567], ["Ga", 0.6667, 0.6667, 0.3567], ["Ga", 0.8333, 1.0, 0.3567], ["Ga", 0.6667, 0.1667, 0.3567], ["Ga", 0.8333, 0.5, 0.3567], ["Ga", 0.0, 0.8333, 0.3567], ["Ga", 1.0, 0.3333, 0.3567], ["N", 0.0, 0.5, 0.3454], ["N", 0.1667, 0.8333, 0.3454], ["N", 0.0, 0.0, 0.3454], ["N", 0.1667, 0.3333, 0.3454], ["N", 0.3333, 0.6667, 0.3454], ["N", 0.3333, 0.1667, 0.3454], ["N", 0.5, 0.5, 0.3454], ["N", 0.6667, 0.8333, 0.3454], ["N", 0.5, 0.0, 0.3454], ["N", 0.6667, 0.3333, 0.3454], ["N", 0.8333, 0.6667, 0.3454], ["N", 0.8333, 0.1667, 0.3454], ["Ga", 0.0, 0.5, 0.3109], ["Ga", 0.1667, 0.8333, 0.3109], ["Ga", 0.0, 0.0, 0.3109], ["Ga", 0.1667, 0.3333, 0.3109], ["Ga", 0.3333, 0.6667, 0.3109], ["Ga", 0.3333, 0.1667, 0.3109], ["Ga", 0.5, 0.5, 0.3109], ["Ga", 0.6667, 0.8333, 0.3109], ["Ga", 0.5, 0.0, 0.3109], ["Ga", 0.6667, 0.3333, 0.3109], ["Ga", 0.8333, 0.6667, 0.3109], ["Ga", 0.8333, 0.1667, 0.3109], ["N", 0.1667, 0.6667, 0.2997], ["N", 0.3333, 1.0, 0.2997], ["N", 0.1667, 0.1667, 0.2997], ["N", 0.3333, 0.5, 0.2997], ["N", 0.5, 0.8333, 0.2997], ["N", 0.5, 0.3333, 0.2997], ["N", 0.6667, 0.6667, 0.2997], ["N", 0.8333, 1.0, 0.2997], ["N", 0.6667, 0.1667, 0.2997], ["N", 0.8333, 0.5, 0.2997], ["N", 0.0, 0.8333, 0.2997], ["N", 1.0, 0.3333, 0.2997], ["H", 0.3333, 1.0, 0.2817], ["H", 0.1667, 0.1667, 0.2817], ["H", 0.3333, 0.5, 0.2817], ["H", 0.5, 0.8333, 0.2817], ["H", 0.6667, 0.6667, 0.2817], ["H", 0.6667, 0.1667, 0.2817], ["H", 0.8333, 0.5, 0.2817], ["H", 0.0, 0.8333, 0.2817], ["H", 1.0, 0.3333, 0.2817], ["Ga", 0.9963, 0.5055, 0.997], ["Ga", 0.1814, 0.8391, 0.9963], ["Ga", 0.0061, 0.9977, 0.0052], ["Ga", 0.1608, 0.3258, 0.9976], ["Ga", 0.3327, 0.6563, 0.999], ["Ga", 0.3411, 0.1673, 0.0056], ["Ga", 0.4999, 0.5003, 0.9984], ["Ga", 0.6671, 0.8481, 0.0025], ["Ga", 0.518, 0.9992, 0.0021], ["Ga", 0.6665, 0.3282, 0.9982], ["Ga", 0.8334, 0.6802, 0.9968], ["Ga", 0.819, 0.1523, 0.0013], ["N", 0.1684, 0.667, 0.0097], ["N", 0.3459, 0.0018, 0.011], ["N", 0.1716, 0.1652, 0.0118], ["N", 0.3276, 0.4877, 0.0111], ["N", 0.4927, 0.8253, 0.0131], ["N", 0.5049, 0.3357, 0.0115], ["N", 0.6657, 0.6756, 0.0104], ["N", 0.8434, 0.0017, 0.013], ["N", 0.6689, 0.1701, 0.0136], ["N", 0.8286, 0.5061, 0.0092], ["N", 0.0102, 0.8332, 0.0105], ["N", 0.9918, 0.3289, 0.009], ["Ga", 0.1669, 0.6663, 0.0442], ["Ga", 0.3342, 0.9978, 0.0459], ["Ga", 0.1675, 0.1687, 0.0467], ["Ga", 0.3328, 0.4985, 0.045], ["Ga", 0.4977, 0.8312, 0.0466], ["Ga", 0.5032, 0.3361, 0.0458], ["Ga", 0.6667, 0.6672, 0.0449], ["Ga", 0.8337, 0.0005, 0.0472], ["Ga", 0.6668, 0.1681, 0.0468], ["Ga", 0.8329, 0.501, 0.044], ["Ga", 0.001, 0.8302, 0.0454], ["Ga", 0.9991, 0.334, 0.0443], ["N", 0.0, 0.5, 0.057], ["N", 0.1667, 0.8333, 0.057], ["N", 0.0, 0.0, 0.057], ["N", 0.1667, 0.3333, 0.057], ["N", 0.3333, 0.6667, 0.057], ["N", 0.3333, 0.1667, 0.057], ["N", 0.5, 0.5, 0.057], ["N", 0.6667, 0.8333, 0.057], ["N", 0.5, 0.0, 0.057], ["N", 0.6667, 0.3333, 0.057], ["N", 0.8333, 0.6667, 0.057], ["N", 0.8333, 0.1667, 0.057], ["Ga", 0.0, 0.5, 0.0914], ["Ga", 0.1667, 0.8333, 0.0914], ["Ga", 0.0, 0.0, 0.0914], ["Ga", 0.1667, 0.3333, 0.0914], ["Ga", 0.3333, 0.6667, 0.0914], ["Ga", 0.3333, 0.1667, 0.0914], ["Ga", 0.5, 0.5, 0.0914], ["Ga", 0.6667, 0.8333, 0.0914], ["Ga", 0.5, 0.0, 0.0914], ["Ga", 0.6667, 0.3333, 0.0914], ["Ga", 0.8333, 0.6667, 0.0914], ["Ga", 0.8333, 0.1667, 0.0914], ["N", 0.1667, 0.6667, 0.1027], ["N", 0.3333, 1.0, 0.1027], ["N", 0.1667, 0.1667, 0.1027], ["N", 0.3333, 0.5, 0.1027], ["N", 0.5, 0.8333, 0.1027], ["N", 0.5, 0.3333, 0.1027], ["N", 0.6667, 0.6667, 0.1027], ["N", 0.8333, 1.0, 0.1027], ["N", 0.6667, 0.1667, 0.1027], ["N", 0.8333, 0.5, 0.1027], ["N", 0.0, 0.8333, 0.1027], ["N", 1.0, 0.3333, 0.1027], ["Ga", 0.1667, 0.6667, 0.1371], ["Ga", 0.3333, 1.0, 0.1371], ["Ga", 0.1667, 0.1667, 0.1371], ["Ga", 0.3333, 0.5, 0.1371], ["Ga", 0.5, 0.8333, 0.1371], ["Ga", 0.5, 0.3333, 0.1371], ["Ga", 0.6667, 0.6667, 0.1371], ["Ga", 0.8333, 1.0, 0.1371], ["Ga", 0.6667, 0.1667, 0.1371], ["Ga", 0.8333, 0.5, 0.1371], ["Ga", 0.0, 0.8333, 0.1371], ["Ga", 1.0, 0.3333, 0.1371], ["N", 0.0, 0.5, 0.1484], ["N", 0.1667, 0.8333, 0.1484], ["N", 0.0, 0.0, 0.1484], ["N", 0.1667, 0.3333, 0.1484], ["N", 0.3333, 0.6667, 0.1484], ["N", 0.3333, 0.1667, 0.1484], ["N", 0.5, 0.5, 0.1484], ["N", 0.6667, 0.8333, 0.1484], ["N", 0.5, 0.0, 0.1484], ["N", 0.6667, 0.3333, 0.1484], ["N", 0.8333, 0.6667, 0.1484], ["N", 0.8333, 0.1667, 0.1484], ["Ga", 0.0, 0.5, 0.1828], ["Ga", 0.1667, 0.8333, 0.1828], ["Ga", 0.0, 0.0, 0.1828], ["Ga", 0.1667, 0.3333, 0.1828], ["Ga", 0.3333, 0.6667, 0.1828], ["Ga", 0.3333, 0.1667, 0.1828], ["Ga", 0.5, 0.5, 0.1828], ["Ga", 0.6667, 0.8333, 0.1828], ["Ga", 0.5, 0.0, 0.1828], ["Ga", 0.6667, 0.3333, 0.1828], ["Ga", 0.8333, 0.6667, 0.1828], ["Ga", 0.8333, 0.1667, 0.1828], ["N", 0.1667, 0.6667, 0.1941], ["N", 0.3333, 1.0, 0.1941], ["N", 0.1667, 0.1667, 0.1941], ["N", 0.3333, 0.5, 0.1941], ["N", 0.5, 0.8333, 0.1941], ["N", 0.5, 0.3333, 0.1941], ["N", 0.6667, 0.6667, 0.1941], ["N", 0.8333, 1.0, 0.1941], ["N", 0.6667, 0.1667, 0.1941], ["N", 0.8333, 0.5, 0.1941], ["N", 0.0, 0.8333, 0.1941], ["N", 1.0, 0.3333, 0.1941], ["H", 0.3333, 1.0, 0.212], ["H", 0.1667, 0.1667, 0.212], ["H", 0.3333, 0.5, 0.212], ["H", 0.5, 0.8333, 0.212], ["H", 0.6667, 0.6667, 0.212], ["H", 0.6667, 0.1667, 0.212], ["H", 0.8333, 0.5, 0.212], ["H", 0.0, 0.8333, 0.212], ["H", 1.0, 0.3333, 0.212], ["O", 0.9106, 0.5146, 0.6345], ["O", 0.9677, 0.7215, 0.8241], ["Ba", 0.7332, 0.8721, 0.7292], ["Ba", 0.8754, 0.1386, 0.548], ["O", 0.0054, 0.1385, 0.5837], ["Ba", 0.2152, 0.9121, 0.6561], ["O", 0.9919, 0.5158, 0.9652], ["Ba", 0.2293, 0.7501, 0.8163], ["O", 0.3169, 0.1574, 0.7284], ["O", 0.6031, 0.9201, 0.8677], ["Sr", 0.0804, 0.5138, 0.6599], ["Ba", 0.9192, 0.3282, 0.605], ["O", 0.9061, 0.8308, 0.7602], ["O", 0.3011, 0.7379, 0.6446], ["O", 0.207, 0.4985, 0.8122], ["O", 0.4922, 0.5096, 0.7531], ["Sr", 0.7181, 0.3142, 0.6587], ["O", 0.344, 0.1323, 0.5275], ["O", 0.4619, 0.1043, 0.6498], ["Ba", 0.3287, 0.4113, 0.9369], ["O", 0.2526, 0.8684, 0.6967], ["O", 0.1386, 0.4549, 0.9218], ["O", 0.6698, 0.9945, 0.9794], ["O", 0.9514, 0.0656, 0.8244], ["O", 0.2307, 0.8897, 0.9658], ["Ba", 0.0973, 0.9201, 0.7242], ["O", 0.6438, 0.6229, 0.861], ["Ba", 0.4895, 0.1731, 0.6035], ["Ba", 0.744, 0.5058, 0.8316], ["Ba", 0.0838, 0.1247, 0.8643], ["O", 0.5245, 0.49, 0.9676], ["O", 0.5848, 0.5747, 0.9183], ["O", 0.308, 0.6878, 0.528], ["Ba", 0.9441, 0.2984, 0.9451], ["Sr", 0.4052, 0.9048, 0.8902], ["Sr", 0.9772, 0.2955, 0.8215], ["O", 0.0132, 0.3017, 0.8632], ["Ba", 0.1801, 0.1951, 0.6166], ["Ba", 0.7845, 0.2961, 0.7217], ["Sr", 0.2182, 0.6854, 0.9422], ["O", 0.9309, 0.8051, 0.5772], ["Sr", 0.1567, 0.0384, 0.5609], ["Ba", 0.8193, 0.9042, 0.6066], ["O", 0.9138, 0.927, 0.6988], ["Ba", 0.7475, 0.1927, 0.8715], ["Ba", 0.8966, 0.1089, 0.6669], ["O", 0.2434, 0.8447, 0.8571], ["O", 0.6328, 0.0338, 0.712], ["Ba", 0.3326, 0.6014, 0.614], ["Sr", 0.4102, 0.6017, 0.7837], ["Ba", 0.4154, 0.1009, 0.8414], ["Ba", 0.3975, 0.2496, 0.7676], ["Ba", 0.4632, 0.4287, 0.7107], ["Sr", 0.5881, 0.4155, 0.8869], ["Ba", 0.0641, 0.7411, 0.6046], ["Ba", 0.7323, 0.5016, 0.9444], ["Ba", 0.0389, 0.9338, 0.7979], ["Sr", 0.5887, 0.7401, 0.9495], ["Ba", 0.47, 0.8991, 0.5605], ["O", 0.8846, 0.6404, 0.5235], ["Ba", 0.7225, 0.5733, 0.7701], ["O", 0.1167, 0.3413, 0.5266], ["O", 0.4971, 0.8299, 0.801], ["O", 0.8375, 0.7397, 0.9665], ["Sr", 0.7841, 0.7562, 0.5446], ["O", 0.8389, 0.4863, 0.8771], ["O", 0.4832, 0.8429, 0.9264], ["O", 0.1334, 0.7682, 0.9096], ["O", 0.7079, 0.2311, 0.8285], ["Sr", 0.454, 0.0989, 0.702], ["O", 0.6624, 0.1776, 0.5702], ["Ba", 0.0882, 0.5302, 0.8826], ["O", 0.6514, 0.2709, 0.9678], ["O", 0.5644, 0.5561, 0.8074], ["Sr", 0.5516, 0.9464, 0.6303], ["O", 0.9381, 0.9136, 0.8937], ["O", 0.5905, 0.6826, 0.7002], ["O", 0.2957, 0.9621, 0.5864], ["O", 0.6493, 0.3072, 0.7647], ["O", 0.1478, 0.5649, 0.5822], ["O", 0.8281, 0.3306, 0.5132], ["O", 0.6302, 0.3499, 0.6971], ["Sr", 0.6783, 0.7847, 0.8909], ["Sr", 0.5123, 0.0583, 0.943], ["Ba", 0.7827, 0.7377, 0.67], ["Ba", 0.3186, 0.4632, 0.5554], ["O", 0.5475, 0.8118, 0.5935], ["O", 0.1252, 0.2659, 0.9674], ["O", 0.6695, 0.8928, 0.5277], ["O", 0.3798, 0.2975, 0.5795], ["Ba", 0.5913, 0.0916, 0.7896], ["Ba", 0.0448, 0.8899, 0.9324], ["Ba", 0.059, 0.5711, 0.5442], ["O", 0.33, 0.0399, 0.8009], ["O", 0.1306, 0.3687, 0.6343], ["O", 0.547, 0.1636, 0.9055], ["O", 0.5308, 0.5186, 0.5289], ["O", 0.6668, 0.8572, 0.6529], ["Ba", 0.5624, 0.3141, 0.548], ["O", 0.9817, 0.9821, 0.5281], ["Sr", 0.9962, 0.7594, 0.87], ["O", 0.0181, 0.9523, 0.6348], ["Ba", 0.4701, 0.8057, 0.685], ["Ba", 0.6839, 0.8501, 0.8293], ["Ba", 0.3964, 0.494, 0.8415], ["O", 0.9105, 0.3305, 0.6837], ["O", 0.3674, 0.6459, 0.9685], ["O", 0.7626, 0.1585, 0.6335], ["O", 0.3722, 0.2799, 0.8614]]}, "definitions": "The barrier for holes is the channel's valence edge less the insulator's, and that for electrons is the insulator's conduction edge less the channel's. By our own rule, the glass's valence edge passes over one filled level for every 20 anions, which in oxides usually puts it 0.2 to 0.7 eV under the highest, and with nitrogen can put it further. Its conduction edge passes over up to as many empty levels that are spread over fewer than ten atoms.", "run_times": ["r²SCAN and HSE06 on the channel's crystal (4 atoms): 11 s on 16 vCPUs (Intel Xeon).", "melt, quench and vibrations of the glass with PET-MAD, 6 runs (92 atoms): 1,122 to 1,205 s each on 4 vCPUs (AMD EPYC, Intel Xeon).", "r²SCAN relaxation of the glass in the DFT code, 6 runs (92 atoms): 292 to 1,151 s each on 16 vCPUs (AMD EPYC, Intel Xeon).", "levels of the glass in the DFT code, once with HSE06 and twice with dielectric-dependent PBE0, 6 runs (92 atoms): 361 to 1,125 s each on 16 vCPUs (AMD EPYC, Intel Xeon).", "melt and quench of the insulator on the channel with PET-MAD, 10 runs (277 atoms): 1,008 to 3,112 s each on 16 vCPUs (AMD EPYC).", "r²SCAN relaxation of the stack in the DFT code, 10 runs (367 atoms): 576 to 1,759 s each on 16 vCPUs (AMD EPYC, Intel Xeon)."]}